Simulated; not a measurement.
{"formula": "C9H9N", "space_group": "P2_1/c", "property": "relaxed structure and formation energy", "method": {"name": "r²SCAN+rVV10", "program": "dft", "known_error": "On molecular and organic crystals with hydrogen in our tests, none with a Hubbard U, it put 14 formation energies 0.1 eV per atom below their measured enthalpies, and made volumes 5% too small, on average. Its competing phases and elements may have used any of our builds. Put on one zero, their energies agreed within 0.13 meV per atom in nine of ten, but about one magnetic run in fifty ended in another state."}, "notes": ["The hull is built from a list of measured and predicted phases of these elements, in the same method. Most of those were relaxed by a learned potential and then loosely by DFT, which in a few left the potential's cell as it was.", "The formation energy leaves out zero-point energy, which matters with so much hydrogen.", "The cohesive energy is relative to free atoms, and not to free molecules.", "An organic compound can lie far above the hull and still keep, since its bonds change only over high barriers.", "The groups are judged by their atoms' distances, and leave out bonds to metals.", "A label such as C1 counts that element's sites, in the structure's order.", "The formation energy is relative to graphite, H₂ molecules and N₂ molecules.", "Our list of phases has no other structure of this formula, so none was compared.", "In a crystal of molecules, the gap in r²SCAN+rVV10 was typically 35 to 45% narrower than by G₀W₀ in our tests."], "structure": {"cell": {"a": 8.631, "b": 12.68, "c": 7.121, "beta": 115.08}, "sites": [["C", "4e", 0.0114, 0.1447, 0.2035], ["C", "4e", 0.0612, 0.5501, 0.2708], ["C", "4e", 0.0802, 0.7377, 0.3156], ["C", "4e", 0.1727, 0.1451, 0.1951], ["C", "4e", 0.2209, 0.5521, 0.2673], ["C", "4e", 0.2395, 0.7336, 0.31], ["C", "4e", 0.3101, 0.144, 0.1881], ["C", "4e", 0.3044, 0.0458, 0.7374], ["C", "4e", 0.3397, 0.6678, 0.8274], ["H", "4e", -0.0059, 0.0236, 0.7571], ["H", "4e", 0.0289, 0.6878, 0.8378], ["H", "4e", 0.2331, 0.1167, 0.737], ["H", "4e", 0.357, 0.6243, 0.9673], ["H", "4e", 0.3157, 0.0423, 0.5902], ["H", "4e", 0.2725, 0.6157, 0.695], ["H", "4e", 0.4342, 0.143, 0.1855], ["H", "4e", 0.4339, 0.0536, 0.8598], ["H", "4e", 0.4648, 0.6863, 0.8336], ["N", "4e", 0.3086, 0.6424, 0.2885]], "relaxed_in": "r²SCAN+rVV10", "before_relaxation": {"source": "a measured one from the Crystallography Open Database", "space_group": "P2_1/c", "cell": {"a": 8.731, "b": 12.87, "c": 7.312, "beta": 113.94}, "sites": [["C", "4e", 0.0079, 0.1463, 0.2063], ["C", "4e", 0.0661, 0.5535, 0.2717], ["C", "4e", 0.0805, 0.7385, 0.3092], ["C", "4e", 0.1698, 0.1467, 0.1981], ["C", "4e", 0.2235, 0.5563, 0.2658], ["C", "4e", 0.2379, 0.7353, 0.3028], ["C", "4e", 0.3041, 0.147, 0.1924], ["C", "4e", 0.3078, 0.0413, 0.7392], ["C", "4e", 0.3366, 0.6671, 0.8175], ["H", "4e", 0.0096, 0.0108, 0.7608], ["H", "4e", 0.0338, 0.697, 0.8239], ["H", "4e", 0.244, 0.1021, 0.7492], ["H", "4e", 0.3025, 0.6138, 0.8893], ["H", "4e", 0.3123, 0.0404, 0.6075], ["H", "4e", 0.3152, 0.6421, 0.6828], ["H", "4e", 0.4113, 0.1472, 0.1878], ["H", "4e", 0.4219, 0.0449, 0.8437], ["H", "4e", 0.4564, 0.6817, 0.8901], ["N", "4e", 0.3083, 0.6456, 0.2819]]}}, "values": {"formation_energy_eV_per_atom": 0.064, "energy_above_hull_meV_per_atom": 242, "cohesive_energy_eV_per_atom": 4.95, "band_gap_eV": 3.62, "gap_is_direct": false, "least_direct_gap_eV": 3.64, "density_g_per_cm3": 1.23, "volume_Å3_per_atom": 9.29, "magnetic_order": "none", "covalent_groups_of_non_metals_per_formula_unit": {"C9H9N": 1}, "dimensions_of_bonding": 0, "is_polar": false, "nearest_neighbours_Å": {"C–H": 1.08, "C–C": 1.21, "C–N": 1.34}, "neighbours": {"C1": "3 C (1 at 1.39, 1 at 1.40 and 1 at 1.42 Å)", "C2 and C3": "1 H at 1.08 Å and 2 C at 1.39 to 1.40 Å (C–C–C 119°)", "C4": "2 C at 1.21 and 1.42 Å (179° apart)", "C5 and C6": "1 N at 1.34 Å and 2 C at 1.39 to 1.50 Å", "C7": "1 H at 1.08 Å and 1 C at 1.21 Å", "C8 and C9": "3 H at 1.09 Å and 1 C at 1.50 Å", "H1, H2, H3, H4, H5, H6, H7, H8 and H9": "1 C at 1.08 to 1.09 Å", "N": "2 C at 1.34 Å (119° apart)"}, "lowest_mixture_of_other_formulas": [{"formula": "CH4", "space_group": "I-43m", "share_of_atoms": 0.395, "formation_energy_eV_per_atom": -0.258, "structure_is_from": "the Materials Project"}, {"formula": "C", "share_of_atoms": 0.395}, {"formula": "NH3", "space_group": "P2_13", "share_of_atoms": 0.21, "formation_energy_eV_per_atom": -0.365, "structure_is_from": "the Materials Project"}], "energy_above_that_mixture_meV_per_atom": 242}, "measured": ["Measured at 100 K: a = 8.731 Å, b = 12.870 Å, c = 7.312 Å and β = 113.94° (Winkelhaus et al., Dalton transactions, 2012; COD 7019827). The relaxed volume is 6.0% smaller. In the measured cell, the relaxed fractional coordinates put every atom but H within 0.09 Å of its measured place, and every H within 0.60 Å. A measured place of H is often rough, above all where it was found with X-rays, which hardly see H and put it too near the atom that it is bonded to."], "notes_on_the_results": {"notes": ["DFT reaches this structure both by itself and after a learned potential has taken the relaxation's first steps. No distortion of lower symmetry was looked for, except any that an order of spins or orbitals brings, so the crystal may be unstable against one.", "Its volume ends 6% smaller than in the measured structure from which it began. The calculation leaves out thermal and zero-point expansion.", "The strongest bonds, judged by their lengths, form separate C₉H₉N groups, and the shortest contact between those is H–N at 2.15 Å. Between atoms other than H it is C–C at 3.21 Å.", "No moments survive from a start with parallel spins.", "The band gap is indirect, from Γ to the zone-boundary point k = (0.5, 0, 0). The least direct gap lies at a point near k = (0.36, 0, −0.06). Here k is in the reciprocal axes of the conventional cell."]}, "run_times": {"relaxation_and_ground_state": ["The learned potential PET-MAD, first guess at the structure, which DFT may not use (76 atoms): 60 s on 4 vCPUs (AMD EPYC).", "r²SCAN+rVV10 single point, 2 runs (76 atoms, spin-polarised): 8 s (12 k-points) and 19 s (20 k-points) on 16 vCPUs.", "r²SCAN+rVV10 relaxation, 6 runs (76 atoms): from 7 s (12 k-points, 4 steps) to 99 s (20 k-points, 23 steps) on 16 vCPUs, summing to 3.2 min.", "r²SCAN+rVV10 single point with band energies, 3 runs (76 atoms, 20 k-points): from 16 s (bands at 20 k-points) to 40 s (bands at 69 k-points) on 16 vCPUs (Intel Xeon), summing to 73 s.", "Together these used 83 vCPU-minutes."]}}